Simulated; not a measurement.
{"fragment": "cyclo[CCHCHCHCH]", "formula": "C5H4", "covered_by": "Si*, 24 in the cell, or 15.3 a nm²", "face": "IrSi(011)", "about": "Part of a network of reactions for the thermal atomic layer deposition of IrSi on itself. The slab was cut from the crystal at rev-vdW-DF2's lattice (a = 5.556, b = 3.295, c = 6.265 Å), and is 7.4 Å thick, with its lowest 50% of atoms held and Si outermost. In rev-vdW-DF2 it had the lowest surface energy, by only 1 to 3%, of 38 endings of 9 low-index faces that aren't polar, each in its smallest cell, at chemical potentials midway between those of the film's equilibria with its two neighbouring solids. In rev-vdW-DF2's tests of this slab with Cl, CO and an adatom, a finer k-mesh than the energies' moved an energy of adsorption by up to 0.03 eV (1.6%), and more held layers by 0.07 eV (4.1%), where the percentages are of those energies' mean size.", "method": "Plane-wave PAW DFT in our DFT code. rev-vdW-DF2 made the structures and vibrations, from starts that learned potentials proposed, and r²SCAN+rVV10, optB88-vdW and RPBE are single points on those structures. optB88-vdW is close kin to rev-vdW-DF2, so their agreement shows little. RPBE has no dispersion, so it binds large fragments too weakly, to the slab and to each other. A star marks what is adsorbed. Energies are electronic, with no zero-point energy unless they say so. PET-MAD ran with D3 dispersion. The slab is Ir48Si48, with its lowest 48 atoms held, in a cell of 1.57 nm² by 27.5 Å, with a dipole correction. Its k-mesh is 2×2 shifted for structures and 2×2 shifted for energies, which are extrapolated from a Gaussian smearing of 0.2 eV. Each energy had a search for lower electronic states. rev-vdW-DF2's also tested for a magnet, and the other methods have spin only where it found one. In a bond or a structure the slab's atoms are marked (s) and the layer's (l), and z is from the slab's highest atom under the layer alone. Atoms count as bonded within 1.22 times the sum of their covalent radii plus 0.1 Å, and hollows of different stacking aren't told apart. Wavenumbers are with the slab held still, so by the reduced mass the stretch of a bond to one of its atoms is too low, by up to about half where that atom is much the lighter. The layer is held still too, so the stretch of a heavy atom's bond to one of its light atoms can be several times too low. The layer serves as the surface. Its atoms stay near their places in the lowest arrangement found in which all touch the slab, and none of the slab's moves by over about 1.8 Å. Each energy is taken against that layer alone. Whatever the equation names is added to the whole layer. Whether such a layer would form, or last at a process's temperature, isn't tested here.", "the_layer_alone_in_rev-vdW-DF2": {"copies_by_their_bonds": {"Si to 2 Ir and 1 Si": 7, "Si to 1 Si": 7, "Si to 1 Ir and 1 Si": 6, "Si to 1 Ir and 2 Si": 3, "Si to 2 Ir": 1}, "contacts_of_bonding_length_between_copies": {"Si–Si": 36}}, "known_errors": ["Against 9 binding energies of H, O and small molecules on Ru, Rh and Ir, derived from measurements, the mean absolute error was 0.33 eV (29% of the mean size) in rev-vdW-DF2, 0.49 (43%) in r²SCAN+rVV10, 0.33 (29%) in optB88-vdW and 0.29 (25%) in RPBE. In rev-vdW-DF2, all of them were too strong. RPBE's error is mostly that of NH₃ and two alkanes, which it binds too weakly or not at all. In rev-vdW-DF2, 7 differences between them of over 0.2 eV (0.61 on average) were 25% off, and 100% had the right sign. So rev-vdW-DF2 missed our pass mark (0.2 eV and 25%, with differences under 50% off and 85% right in sign). Trends between faces are barely tested. No measured case had a halogen, a precursor or a large ligand, or was on Mo or a compound.", "That check is of clean faces. Among spectators only two values were checked, water's binding among O on Ru and CO's barrier to burning among O on Rh (with 0.44 of a layer, against the measured 0.5), and the mean absolute error was 0.18 eV (20% of the mean size) in rev-vdW-DF2, 0.33 (37%) in r²SCAN+rVV10, 0.18 (21%) in optB88-vdW and 0.27 (30%) in RPBE. These are too few for a pass.", "A lower arrangement may exist. A fragment that is no step's reactant has seldom had such a start.", "Of 161 random states and tops on covered faces, a search twice as long from another seed found one lower by over 0.1 eV for 29 (18%), by 1.12 eV at most, and only a higher one for 25. It found one for 1 of the 2 that had none.", "In 14 random cases with no spin in the narrower cells, VASP's r²SCAN+rVV10 gave the saddles' heights over their two ends within 0.008 eV of this program's on average (1.0% of their mean size), and 0.04 eV at worst."], "search": "The learned potential PET-MAD relaxed 112 starts, and then 96 changes to the lowest. Another learned potential relaxed the lowest again, with more starts. DFT relaxed 5 of the proposed structures.", "reaction": "5 CH4(g) → cyclo[CCHCHCHCH]* + 8 H2(g)", "its_energy_eV": {"covered": {"rev-vdW-DF2": 5.14, "r²SCAN+rVV10": 5.83, "optB88-vdW": 5.01, "RPBE": 6.45, "range": "1.44 eV, 26% of their mean size (0.82 eV without RPBE)", "signs": "agree"}, "clean": {"rev-vdW-DF2": 5.56, "r²SCAN+rVV10": 6.03, "optB88-vdW": 5.65, "RPBE": 7.01}}, "rise_from_the_clean_face_eV": {"rev-vdW-DF2": -0.42, "r²SCAN+rVV10": -0.19, "optB88-vdW": -0.64, "RPBE": -0.56, "range": "0.45 eV, 99% of their mean size (0.45 eV without RPBE)", "signs": "agree"}, "in_rev-vdW-DF2": {"bonded": "C to 1 Si (×2)", "bonded_on_the_clean_face": "C to 1 Ir and 1 Si; C to 1 Si", "bonds_to_the_slab_Å": {"C1–Si(l)": [1.86], "C8–Si(l)": [1.95]}, "own_bonds_Å": {"C1–C2": 1.39, "C2–H3": 1.09, "C2–C4": 1.43, "C4–H5": 1.09, "C4–C6": 1.37, "C6–H7": 1.09, "C1–C8": 1.5, "C6–C8": 1.47, "C8–H9": 1.1}, "bader_charge_e": -1.3, "bader_charges_e": {"C1": -0.79, "C2": -0.04, "H3": 0.03, "C4": -0.03, "H5": 0.04, "C6": -0.04, "H7": 0.05, "C8": -0.57, "H9": 0.06}, "work_function_eV": {"the_layer_alone": 4.74, "with_it": 4.53}, "structure_Å": "C1 0.00 0.00 3.84; C2 -1.19 0.40 4.44; H3 -2.17 -0.01 4.23; C4 -0.94 1.50 5.33; H5 -1.71 2.01 5.92; C6 0.39 1.82 5.29; H7 0.90 2.60 5.86; C8 1.06 0.94 4.33; H9 2.04 0.53 4.60; Si(l) 0.06 -0.88 2.20; Si(l) 1.37 1.75 2.58"}, "doubts": ["Some of these results are doubtful; see the notes after them."], "notes_on_the_results": {"doubts": ["cyclo[CCHCHCHCH]* moves an atom of the slab or the layer by 0.84 Å, so it doesn't simply lie on the face as that was cut.", "In rev-vdW-DF2 1 of 5 starts of cyclo[CCHCHCHCH]* didn't stay as they were. The lowest of those moved an atom of the surface by 1.9 Å, 0.26 eV above the given state.", "The layer itself may not last. In rev-vdW-DF2 a structure of it in which a copy rose out of contact with the slab lay 0.23 eV lower, and was set aside."]}, "run_times": ["a search for a fragment's layers with the learned potential PET-MAD (132 atoms): 5,184 s on 16 vCPUs (AMD EPYC).", "anneals by molecular dynamics, and relaxations with a learned potential, and not DFT (120 atoms): 86 s on one shared H100.", "relaxations with a learned potential, and not DFT, 2 runs (120 to 129 atoms): 2 to 28 s each on one shared H100.", "rev-vdW-DF2 relaxation of a slab in our DFT code, 10 runs (120 to 129 atoms): 141 to 828 s each on 16 vCPUs (AMD EPYC, Intel Xeon).", "rev-vdW-DF2 single point on a slab in our DFT code, with a search for lower electronic states, 4 runs (120 to 129 atoms): 59 to 666 s each on 16 vCPUs (AMD EPYC, Intel Xeon).", "a search for a fragment's poses with the learned potential PET-MAD (129 atoms): 1,309 s on 16 vCPUs (AMD EPYC).", "r²SCAN+rVV10 single point on a slab in our DFT code, with a search for lower electronic states, 2 runs (120 to 129 atoms): 183 to 219 s each on 16 vCPUs (AMD EPYC).", "optB88-vdW single point on a slab in our DFT code, with a search for lower electronic states, 2 runs (120 to 129 atoms): 58 to 71 s each on 16 vCPUs (AMD EPYC, Intel Xeon).", "RPBE single point on a slab in our DFT code, with a search for lower electronic states, 2 runs (120 to 129 atoms): 63 to 157 s each on 16 vCPUs (AMD EPYC, Intel Xeon).", "rev-vdW-DF2 force constants of an adsorbate by finite differences in our DFT code, 2 runs (129 atoms): 833 to 1,967 s each on 16 vCPUs (AMD EPYC, Intel Xeon)."]}